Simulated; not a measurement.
{"formula": "K2PaS3", "space_group": "C2/m", "property": "magnetic ground state among collinear orders", "method": {"name": "r²SCAN+rVV10", "program": "dft", "known_error": "On compounds of Ce, Yb and the actinides in our tests, it told rightly whether a magnet has a net moment or is an antiferromagnet in 29 of 41, and gave moments to 30 of 43 that have no magnetic order. Its competing phases and elements may have used any of our builds. Put on one zero, their energies agreed within 0.13 meV per atom in nine of ten, but about one magnetic run in fifty ended in another state."}, "notes": ["The moments are spins alone, and a site's is that within a sphere whose radius is about 0.4 of its atom's shortest bond.", "The values with spin–orbit coupling rest on a further run, with no atom moved and the spins started along c. All the others leave it out.", "Few compounds of Pa have been made, so a missing competing phase is likelier than usual.", "A partly filled 5f shell has several states in r²SCAN, and a calculation can end in one that is up to 0.1 eV per atom above the lowest, with another gap and another ranking of the magnetic orders.", "The moments on protactinium are the spins alone, without the orbital moment, which opposes the spin and is usually as large or larger. The real moments on protactinium, and their order, may be quite different, or they may vanish.", "The fillings of the 5f orbitals in these states weren't compared, so some of the difference between them may not be a coupling of the spins.", "r²SCAN puts the filled 5f levels of protactinium too high and the empty ones too low, so the real gap may be much wider than r²SCAN's.", "With spin–orbit coupling a gap in r²SCAN+rVV10 is usually too narrow, so it needn't be nearer the real one than the gap without."], "caution": "Some of these results are doubtful; see the notes after them.", "structure": {"cell": {"a": 7.303, "b": 12.626, "c": 7.645, "beta": 108.71}, "sites": [["K", "2a", 0, 0, 0], ["K", "2d", 0, 0.5, 0.5], ["K", "4g", 0, 0.3449, 0], ["Pa", "4h", 0, 0.1678, 0.5], ["S", "4i", 0.2012, 0, 0.7082], ["S", "8j", 0.2431, 0.1853, 0.2885]], "relaxed_in": "r²SCAN+rVV10", "starting_structure": "a calculated one from the Alexandria database"}, "values": {"magnetic_order": "antiferromagnetic", "kind_of_order_is_decided_in_this_method": true, "net_moment_μB_per_formula_unit": 0.0, "site_moments_μB": {"Pa": [0.94, -0.94]}, "with_spin_orbit": {"sizes_of_spin_moments_μB": {"Pa": 0.85}}, "without_it_on_the_same_k_points": {"sizes_of_spin_moments_μB": {"Pa": 0.94}}, "list_of_orders": [{"order": "spins opposed in all of the Pa–Pa pairs at 4.18 Å and none at 7.67 Å", "energy_meV_per_magnetic_atom": -167}, {"order": "the ground state's order (spins opposed in all of the Pa–Pa pairs at 4.18 Å and all at 7.67 Å)", "energy_meV_per_magnetic_atom": -167}, {"order": "spins opposed in 2/3 of the Pa–Pa pairs at 4.18 Å and half at 7.67 Å", "energy_meV_per_magnetic_atom": -166}, {"order": "spins opposed in 2/3 of the Pa–Pa pairs at 4.18 Å and none at 7.67 Å", "energy_meV_per_magnetic_atom": -166}, {"order": "parallel spins", "energy_meV_per_magnetic_atom": 0}]}, "ground_state": {"method": "r²SCAN+rVV10", "program": "dft", "energy_above_hull_meV_per_atom": 0}, "notes_on_the_results": {"notes": ["By their coarse meshes of k-points, the list's energies can be several meV off.", "Spins are opposed in all of the Pa–Pa pairs at 4.20 Å and in all at 4.24 Å. The spins form alternating (010) layers, 2.1 to 4.2 Å apart.", "This is the lowest state found from 11 collinear starts. The list's distances and energies, per Pa, are from rougher runs with fewer k-points, on the structure relaxed from parallel spins. With the two compared states relaxed and with the full k-points, this state lies 177 meV per Pa below parallel spins. The list leaves out further states, from −166 up. In the list, the state at 0 is a metal."]}}